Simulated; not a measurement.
{"formula": "NiN2Se2", "space_group": "C2/m", "property": "spin–orbit splittings at the band edges", "method": {"name": "r²SCAN with spin–orbit coupling", "program": "dft", "known_error": "In our tests on 11 semiconductors with no atom heavier than tellurium, r²SCAN's split-off energies were typically 5% under the measured ones (in Carrier and Wei, arXiv:cond-mat/0403409), while its gaps are usually too narrow, and its spin splittings have had only one test against measurement (Sakano et al., arXiv:1205.3005)."}, "notes": ["The bands, and so the gap, were made self-consistent with spin–orbit coupling, with no atom moved."], "caution": "The crystal's structure or ground state is in some doubt; see the notes after the results.", "values": {"r²SCAN_gap_without_the_coupling_eV": 0.18, "r²SCAN_gap_with_the_coupling_eV": 0.0}, "structure": {"cell": {"a": 6.052, "b": 3.483, "c": 9.513, "beta": 96.34}, "sites": [["Ni", "2a", 0, 0, 0], ["N", "4i", 0.0442, 0, 0.4528], ["Se", "4i", 0.3559, 0, 0.1322]], "relaxed_in": "r²SCAN+rVV10", "starting_structure": "a calculated one from the Alexandria database"}, "ground_state": {"method": "r²SCAN+rVV10", "program": "dft", "energy_above_hull_meV_per_atom": 43, "magnetic_order": "none"}, "notes_on_the_results": {"notes": ["With the coupling any gap is under 0.05 eV in this functional, so there are no band edges to tell of.", "HSE06 with the coupling keeps a gap, of 0.30 eV.", "The remaining notes are on the crystal's structure and ground state.", "In r²SCAN+rVV10, a gap as narrow as this crystal's is often half the real one, or less."]}, "run_times": {"this_property": ["r²SCAN single point, 2 runs (5 atoms): 7 s (98 k-points) and 13 s (432 k-points) on 4 vCPUs (AMD EPYC).", "r²SCAN single point with band energies, 3 runs (5 atoms, 225 k-points): from 8 s (bands at 45 k-points) to 17 s (bands at 339 k-points) on 4 vCPUs (AMD EPYC), summing to 34 s.", "r²SCAN+SOC single point with band energies (5 atoms, 192 k-points, with a search for the band edges over many further k-points): 11 s on 16 vCPUs (AMD EPYC).", "Together these used 6.5 vCPU-minutes."]}}